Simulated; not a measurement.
{"material": "amorphous SiO₂/largely crystalline HfO₂ with an oxide layer of 75% Ge and 25% Zr", "family": "dipole layers between amorphous silica and largely crystalline hafnia", "design": {"dopant": "Zr", "codopant": "Ge", "share": 75}, "added_cations_1e14_per_cm2": {"Ge": 5.44, "Zr": 1.81}, "method": "Learned potentials made this structure. NEP89 quenched the two films, and PET-MAD relaxed them, and then, with every mass set to 25 u, melted the middle of the stack at 5000 K, held it at 3200 K for 4.5 ps, cooled it to 1400 K in 9 ps and then to 100 K, and relaxed it. r²SCAN at 500 eV (PAW, Γ point, dipole correction) then relaxed it for up to 12 steps, towards 0.12 eV/Å. Atoms tagged 0 stayed where the potentials put them, and those tagged 2 moved as one body. The undoped stacks' and crystalline oxides' values were calculated beforehand in the DFT code, with the same PAW files. A threshold shift is the vacuum step of a blank, which is the same stack with a layer of HfO₂, less this stack's.", "check_against_measurements": "This method missed its check: for six elements, differences between mean shifts were 0.32 V off, where 0.25 was allowed and predicting no change gives 0.44. That supports a large change's direction, and not its size. The other quantities are unchecked. No measured shift was compared for Ge. No measured shift was compared for Zr.", "limits": "There is no silicon channel, gate metal or fixed charge, and the layer was put at the interface by hand. The potentials have no explicit long-range electrostatics. PET-MAD's energies favour large dipoles more than r²SCAN's do, so it probably exaggerates differences between layers. The slab's free faces can set its gap. The melt's height is fixed by an assumed volume for each oxide, which the added thickness mostly repeats.", "note": "This is one small glass. Its step scatters from glass to glass by 0.6 to 1.2 V, depending on the layer, so only the mean of many is a prediction. A state's shares are as the DFT code divides it among the atoms, and another division would give other shares.", "zero_of_the_shifts": "The blank only adds HfO₂ to HfO₂, which should shift nothing, yet its vacuum step lies 0.26 ± 0.05 V from that of the stack with no layer, for an unknown cause. So the zero of these shifts is unsure by about that much, and those from the blank were mostly more negative than the measured ones. This layer's mean shift is negative from the blank and positive from the stack with no layer, so the calculation doesn't show which way it moves a threshold.", "threshold_shift_of_all_cells_V": {"mean": -0.076, "standard_error": 0.07, "cells": 124, "mean_from_the_stack_with_no_layer": 0.179}, "r2SCAN": {"vacuum_step_hafnia_less_silica_eV": -1.826, "slab_gap_eV": 3.779, "highest_filled_state_shares": {"O": 0.95, "Si": 0.01, "Hf": 0.02, "Ge": 0.01, "Zr": 0.01}, "lowest_empty_state_shares": {"O": 0.44, "Si": 0.0, "Hf": 0.44, "Ge": 0.12, "Zr": 0.0}, "threshold_shift_V": 0.302, "largest_force_left_eV_per_angstrom": 0.087, "dopants": {"Ge": {"effective_coordination_number": 3.9, "oxygen_bond_angstrom": 1.751, "share_of_its_oxygens_on_Si": 0.43, "share_of_its_oxygens_on_Hf": 0.43}, "Zr": {"effective_coordination_number": 5.08, "oxygen_bond_angstrom": 2.031, "share_of_its_oxygens_on_Si": 0.45, "share_of_its_oxygens_on_Hf": 0.27}}, "Si_O_Si_bridges": 40, "oxygens_on_one_Si": 16, "O_O_bonds": 0}, "structure_from_the_learned_potentials": {"cell_angstrom": [10.5, 10.5, 29.0], "elements": "O Si Si O O O Si O O O O Si O Si Si O Si Si O O O Si Si O O O O O O O O O Si O O O Si Si O O O Si O O O O Si O Si O Si O O O O Si O O Si Si O O Si Si O O Si O Si O O O Hf O O Hf O O Hf O O O Hf Hf Hf O O Hf O O Hf O O Hf O O O Hf O O O O O O Hf Hf O O O O O O O O O O O Hf Hf O O O O O O Hf Hf O O Hf O O Hf Hf Hf O O O O Hf O Hf Hf Hf Ge Ge Ge O Ge O O O O O O O O O O O Ge O Ge O O Zr Zr O", "tags": "110111100111101011111011101101111001010000000011000001100111110010010000122122112221122122111222111111122111211212221221112122122211222221111221111111111111111111111111", "positions_angstrom": [[0.082, 4.748, 9.805], [1.77, 8.077, 9.335], [0.545, 3.571, 8.779], [0.08, 2.968, 11.972], [8.74, 6.511, 9.64], [10.375, 4.532, 14.21], [7.004, 10.123, 14.467], [4.433, 6.752, 5.192], [5.133, 9.379, 5.688], [9.996, 1.047, 10.335], [4.861, 5.532, 9.397], [10.138, 6.182, 10.385], [5.607, 9.312, 14.401], [8.955, 9.348, 6.828], [7.42, 6.626, 13.405], [5.259, 4.156, 5.248], [10.251, 6.063, 13.551], [8.527, 9.233, 12.319], [9.857, 9.074, 13.267], [4.654, 1.068, 10.108], [4.778, 4.604, 12.165], [8.358, 6.497, 8.082], [2.962, 0.841, 13.024], [5.551, 9.291, 10.09], [3.917, 10.161, 12.402], [4.256, 7.725, 7.629], [9.104, 2.431, 14.158], [9.998, 6.011, 11.975], [6.817, 6.023, 8.006], [6.206, 6.621, 14.5], [7.623, 10.436, 12.982], [7.56, 7.939, 12.503], [5.893, 0.263, 9.383], [9.848, 2.943, 7.804], [9.446, 10.3, 8.042], [2.674, 0.181, 14.456], [4.066, 5.213, 5.626], [0.734, 1.839, 10.996], [5.896, 3.523, 7.658], [5.955, 1.586, 5.733], [10.474, 4.151, 5.515], [6.244, 3.152, 6.112], [1.408, 8.662, 7.865], [2.59, 8.597, 5.625], [10.284, 9.016, 5.903], [8.441, 7.936, 7.402], [6.324, 4.231, 11.719], [1.387, 2.531, 9.663], [6.064, 0.06, 6.346], [7.864, 3.404, 5.926], [1.165, 8.214, 6.332], [2.559, 4.74, 5.178], [1.379, 4.453, 7.681], [7.438, 0.724, 9.497], [1.805, 0.977, 11.832], [1.242, 4.994, 6.13], [0.971, 6.608, 6.161], [2.569, 6.672, 9.256], [10.492, 2.984, 13.582], [8.941, 0.09, 9.607], [8.804, 9.394, 10.728], [6.716, 4.114, 10.129], [9.262, 3.897, 6.59], [3.867, 6.323, 8.419], [2.58, 9.233, 10.104], [5.434, 0.229, 7.846], [4.122, 8.143, 6.031], [0.482, 7.55, 10.145], [6.134, 4.733, 8.719], [9.126, 5.378, 7.232], [7.634, 10.082, 6.189], [3.843, 5.244, 7.225], [5.524, 4.618, 19.725], [5.556, 7.626, 22.005], [5.555, 10.35, 21.812], [7.28, 7.478, 18.444], [9.056, 7.626, 22.004], [7.308, 5.14, 23.766], [9.051, 5.064, 19.733], [9.304, 3.589, 18.368], [9.058, 10.349, 21.812], [0.305, 2.699, 23.816], [9.056, 3.847, 23.393], [7.343, 2.333, 18.225], [2.111, 6.297, 15.627], [3.805, 5.14, 23.767], [9.054, 2.375, 22.004], [0.33, 2.175, 18.571], [3.805, 7.948, 23.819], [7.305, 2.698, 23.822], [9.011, 10.105, 19.632], [1.319, 2.359, 14.157], [7.768, 3.409, 16.349], [9.057, 9.096, 23.395], [0.306, 7.948, 23.818], [0.307, 10.391, 23.769], [7.493, 6.313, 20.188], [2.163, 10.181, 19.628], [9.074, 1.063, 18.256], [3.717, 7.628, 15.781], [3.899, 9.043, 19.09], [5.275, 3.777, 14.985], [0.086, 6.348, 20.005], [0.305, 5.141, 23.767], [2.056, 3.846, 23.393], [9.651, 4.271, 16.425], [7.344, 1.017, 20.184], [7.007, 9.002, 19.709], [7.306, 10.389, 23.769], [3.784, 0.87, 20.222], [3.293, 2.48, 16.434], [9.058, 5.1, 21.809], [0.325, 0.977, 20.22], [2.057, 10.349, 21.812], [5.556, 5.1, 21.811], [5.556, 2.375, 22.006], [7.274, 3.682, 19.798], [5.556, 3.847, 23.394], [7.305, 6.511, 22.293], [8.785, 6.085, 17.901], [3.82, 3.613, 20.038], [5.582, 3.575, 17.885], [2.056, 2.375, 22.004], [3.786, 2.244, 13.122], [3.806, 2.699, 23.82], [3.806, 1.26, 22.295], [3.968, 7.285, 18.018], [7.306, 7.948, 23.82], [2.055, 5.1, 21.81], [2.056, 9.096, 23.394], [5.863, 8.097, 17.048], [3.423, 6.186, 19.943], [0.305, 6.51, 22.292], [5.557, 9.097, 23.395], [0.304, 1.26, 22.294], [2.055, 7.627, 22.002], [3.806, 10.39, 23.77], [1.749, 0.797, 18.008], [0.052, 0.211, 15.608], [0.078, 7.44, 18.053], [2.055, 7.41, 17.674], [7.305, 1.261, 22.295], [3.805, 6.511, 22.292], [5.525, 10.442, 19.629], [4.027, 9.984, 10.712], [9.842, 9.253, 15.077], [4.374, 3.776, 16.614], [8.811, 6.439, 14.263], [2.454, 4.665, 20.067], [1.057, 6.828, 14.002], [8.908, 8.668, 18.178], [6.699, 2.904, 12.546], [1.044, 3.854, 19.516], [0.407, 2.791, 16.616], [3.569, 5.3, 17.016], [0.058, 8.047, 16.096], [5.61, 6.22, 18.59], [6.648, 1.009, 15.179], [0.495, 9.031, 19.44], [7.247, 5.385, 12.411], [5.382, 7.91, 15.348], [2.902, 4.898, 14.387], [4.056, 3.889, 13.6], [6.007, 0.898, 18.015], [8.069, 9.239, 15.323], [7.164, 2.705, 14.472], [1.752, 1.267, 15.813], [0.585, 5.597, 16.772]]}, "structure_after_r2SCAN": {"cell_angstrom": [10.5, 10.5, 29.0], "elements": "O Si Si O O O Si O O O O Si O Si Si O Si Si O O O Si Si O O O O O O O O O Si O O O Si Si O O O Si O O O O Si O Si O Si O O O O Si O O Si Si O O Si Si O O Si O Si O O O Hf O O Hf O O Hf O O O Hf Hf Hf O O Hf O O Hf O O Hf O O O Hf O O O O O O Hf Hf O O O O O O O O O O O Hf Hf O O O O O O Hf Hf O O Hf O O Hf Hf Hf O O O O Hf O Hf Hf Hf Ge Ge Ge O Ge O O O O O O O O O O O Ge O Ge O O Zr Zr O", "tags": "110111100111101011111011101101111001010000000011000001100111110010010000122122112221122122111222111111122111211212221221112122122211222221111221111111111111111111111111", "positions_angstrom": [[0.113, 4.745, 9.816], [1.764, 8.059, 9.327], [0.545, 3.571, 8.779], [0.02, 2.919, 11.872], [8.735, 6.491, 9.635], [10.362, 4.496, 14.121], [6.815, 10.034, 14.312], [4.433, 6.752, 5.192], [5.133, 9.379, 5.688], [9.962, 0.912, 10.366], [4.861, 5.53, 9.397], [10.131, 6.172, 10.374], [5.407, 9.236, 14.326], [8.955, 9.348, 6.828], [7.351, 6.452, 13.416], [5.259, 4.156, 5.248], [10.189, 6.039, 13.518], [8.344, 9.022, 12.182], [9.661, 8.899, 13.154], [4.632, 1.055, 10.095], [4.715, 4.518, 12.086], [8.358, 6.497, 8.082], [2.887, 0.736, 12.952], [5.567, 9.286, 10.079], [3.894, 10.092, 12.364], [4.256, 7.725, 7.629], [8.983, 2.485, 14.038], [9.906, 5.991, 11.952], [6.817, 6.023, 8.006], [6.151, 6.547, 14.512], [7.405, 10.213, 12.802], [7.453, 7.656, 12.36], [5.884, 0.266, 9.381], [9.848, 2.943, 7.804], [9.446, 10.3, 8.042], [2.522, 0.055, 14.353], [4.066, 5.213, 5.626], [0.69, 1.762, 10.942], [5.896, 3.523, 7.658], [5.955, 1.586, 5.733], [10.474, 4.151, 5.515], [6.244, 3.152, 6.112], [1.408, 8.662, 7.865], [2.59, 8.597, 5.625], [10.284, 9.016, 5.903], [8.441, 7.936, 7.402], [6.25, 4.072, 11.686], [1.343, 2.469, 9.624], [6.064, 0.06, 6.346], [7.864, 3.404, 5.926], [1.165, 8.214, 6.332], [2.559, 4.74, 5.178], [1.379, 4.453, 7.681], [7.424, 0.737, 9.49], [1.754, 0.888, 11.759], [1.242, 4.994, 6.13], [0.971, 6.608, 6.161], [2.554, 6.651, 9.238], [10.412, 2.959, 13.476], [8.889, 0.027, 9.589], [8.67, 9.259, 10.611], [6.737, 4.132, 10.13], [9.262, 3.897, 6.59], [3.867, 6.323, 8.419], [2.589, 9.208, 10.076], [5.434, 0.229, 7.846], [4.122, 8.143, 6.031], [0.482, 7.537, 10.155], [6.134, 4.733, 8.719], [9.126, 5.378, 7.232], [7.634, 10.082, 6.189], [3.843, 5.244, 7.225], [5.384, 4.514, 19.557], [5.373, 7.489, 21.844], [5.372, 10.212, 21.651], [7.103, 7.372, 18.318], [8.872, 7.488, 21.843], [7.124, 5.002, 23.606], [8.857, 4.942, 19.569], [9.148, 3.464, 18.235], [8.875, 10.212, 21.651], [0.122, 2.562, 23.656], [8.872, 3.709, 23.232], [7.182, 2.195, 18.072], [2.002, 6.131, 15.551], [3.622, 5.003, 23.606], [8.871, 2.238, 21.843], [0.159, 2.055, 18.413], [3.622, 7.811, 23.658], [7.122, 2.561, 23.661], [8.837, 9.992, 19.482], [1.209, 2.281, 14.05], [7.608, 3.314, 16.231], [8.874, 8.958, 23.234], [0.123, 7.81, 23.657], [0.123, 10.253, 23.608], [7.259, 6.159, 20.034], [1.986, 10.06, 19.473], [8.91, 0.932, 18.093], [3.638, 7.418, 15.698], [3.714, 8.923, 18.961], [5.128, 3.694, 14.89], [-0.095, 6.201, 19.867], [0.122, 5.003, 23.606], [1.873, 3.708, 23.232], [9.481, 4.164, 16.279], [7.164, 0.898, 20.02], [6.826, 8.873, 19.602], [7.122, 10.251, 23.608], [3.607, 0.75, 20.055], [3.148, 2.315, 16.275], [8.874, 4.962, 21.648], [0.144, 0.857, 20.062], [1.873, 10.211, 21.651], [5.373, 4.963, 21.65], [5.373, 2.238, 21.845], [7.112, 3.553, 19.645], [5.373, 3.709, 23.233], [7.122, 6.374, 22.132], [8.598, 5.965, 17.761], [3.682, 3.504, 19.926], [5.408, 3.413, 17.765], [1.873, 2.237, 21.843], [3.698, 2.142, 13.05], [3.623, 2.562, 23.659], [3.622, 1.122, 22.134], [3.805, 7.179, 17.906], [7.123, 7.81, 23.66], [1.872, 4.962, 21.649], [1.873, 8.958, 23.233], [5.697, 8.105, 16.99], [3.278, 6.07, 19.806], [0.122, 6.373, 22.132], [5.374, 8.959, 23.234], [0.121, 1.122, 22.133], [1.872, 7.489, 21.841], [3.622, 10.252, 23.609], [1.552, 0.652, 17.843], [-0.181, 0.172, 15.382], [-0.087, 7.324, 17.905], [1.901, 7.287, 17.514], [7.122, 1.123, 22.134], [3.622, 6.374, 22.132], [5.348, 10.312, 19.459], [4.029, 9.957, 10.677], [9.638, 9.175, 14.942], [4.203, 3.618, 16.503], [8.749, 6.354, 14.272], [2.308, 4.538, 19.909], [0.981, 6.82, 13.969], [8.734, 8.541, 18.081], [6.512, 2.648, 12.371], [0.918, 3.713, 19.345], [0.249, 2.692, 16.478], [3.338, 5.091, 16.954], [-0.163, 8.026, 16.019], [5.453, 6.07, 18.344], [6.537, 0.96, 14.975], [0.336, 8.899, 19.306], [7.195, 5.028, 12.666], [5.275, 7.838, 15.291], [2.761, 4.795, 14.236], [3.934, 3.792, 13.49], [5.857, 0.751, 17.844], [7.864, 9.151, 15.19], [7.023, 2.679, 14.305], [1.57, 1.138, 15.684], [0.393, 5.511, 16.649]]}, "run_times": ["melt and quench of 2 cells with the learned potential PET-MAD, 64 runs (168 atoms): 2,061 to 5,232 s each on 4 vCPUs (AMD EPYC, Intel Xeon).", "r²SCAN relaxation, 128 runs (168 atoms): 105 to 713 s each on 16 vCPUs (AMD EPYC, Intel Xeon).", "HSE06 single point, 3 runs (168 atoms): 410 to 518 s each on 16 vCPUs (AMD EPYC)."]}